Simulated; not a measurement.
{"formula": "Mo2NiB2", "space_group": "Immm", "property": "barrier to an atom's migration", "of": {"atom": "B", "mechanism": "interstitial", "path": "the easiest"}, "method": {"name": "r²SCAN in a supercell, on paths from nudged elastic bands in the learned potential PET-MAD", "program": "The DFT code, with UPET 0.3.1 and ASE 3.30 for the paths", "known_error": ""}, "notes": ["The barrier is the least energy, above the lowest form of one isolated interstitial, at which the hops that were found join into an endless path. The energy to make the interstitial, its binding to other defects, and zero-point motion are left out.", "The supercell has 80 atoms and repeats every 9.5 Å, with the crystal's lattice held. The interstitial is neutral, since the crystal is a metal.", "The potential's own figures, the hops' lengths and the size corrections come from structures that the learned potential PET-MAD relaxed and DFT didn't. The potential was trained on r²SCAN.", "Each energy has its own size correction, for the strain between the defect and its periodic copies, which the potential finds in a cell of 320 atoms.", "The search follows a limited number of forms and hops, and can miss a lower path.", "Fixed settings of the search for hops, unless a run says otherwise: BFGS relaxes the defect's forms to 0.015 eV/Å or for 150 steps, whichever comes first. Each hop is first relaxed halfway along, in up to 5 of the roomiest ways past the atoms in between. Only hops that may bear on a barrier, and a few more, get a band, by one of those ways. Another way gets one only if its middle lies below that band's top, so a lower way can be missed. A band starts with 5 to 9 images between its ends, and has springs of 1 eV/Å² and the improved tangent. FIRE moves it to 0.3 eV/Å or for 25 steps, and then, with its top image climbing and looser limits for the others, to 0.04 eV/Å or for 80 steps. A band that passes a resting place is split there. A top image that hasn't settled is then moved on its own, by BFGS. A hop is given up if its ends relax to other places, if over 0.12 eV/Å is left on its top image, or if an atom jumps over 2.2 Å between images. In a larger cell BFGS relaxes each form and saddle to 0.01 eV/Å or for 110 steps, with a saddle kept from moving along its unstable mode, or along its band if none is found. It counts as lost there if its fastest atom's distance to one of its 4 nearest neighbours changes by over 0.3 Å. Any band still running 120 minutes into the search is stopped, and so is any relaxation at 180 minutes.", "Fixed settings of the denser bands in PET-MAD: up to 12 hops that still have no saddle, and may decide the easiest path or the barrier that was asked for, get such bands from two starts, and keep the lower. Those have 7 to 35 images between their ends, whatever number the run has set, and springs of 5 eV/Å². FIRE moves them whole for up to 250 steps, and only then do their top images climb, by BFGS. They are given up 220 minutes into the search, and in this potential the search's other two limits on time are 180 minutes longer than usual.", "Fixed settings of DFT's correction of a hop: it takes up to 10 quasi-Newton steps, which start from the potential's force constants and move no atom over 0.2 Å. They end once the next is predicted to change the energy by under 0.02 eV, or 0.06 after the last that is allowed, and that change is added. A saddle whose first forces reach 0.15 eV/Å (rms) is also tested by a step off it, if any step is left."], "caution": "Some of these results are doubtful; see the notes after them.", "structure": {"cell": {"a": 3.178, "b": 4.54, "c": 7.079}, "sites": [["Mo", "4i", 0, 0, 0.3004], ["Ni", "2b", 0, 0.5, 0.5], ["B", "4g", 0, 0.297, 0]], "relaxed_in": "r²SCAN", "starting_structure": "a measured one from the Crystallography Open Database"}, "values": {"barrier_eV": 1.15, "path_crosses_the_crystal": "along b", "hops_calculated_in_DFT": [{"between": "form B and form B", "atoms_move_in_step": false, "atoms_move_by_Å": [3.68, 0.94], "saddle_above_the_lowest_form_eV": 1.15}], "neighbours_of_the_atom_that_moves_farthest": {"at_the_limiting_saddle": "2 B at 1.59 to 1.82 Å, 3 Mo at 2.08 to 2.14 Å and 2 Ni at 2.15 Å", "nearest_other_atom_there": "Mo at 2.85 Å"}, "size_correction_in_the_barrier_eV": 0.0, "by_the_learned_potential_alone": {"barrier_eV": 1.07, "energies_along_the_limiting_hop_without_size_correction_eV": [0.35, 0.4, 0.54, 0.63, 0.57, 0.45, 0.37, 0.43, 0.64, 0.89, 1.07, 0.99, 0.98, 1.07, 0.87, 0.57, 0.37, 0.49, 0.66, 0.65, 0.45, 0.42, 0.67, 0.71, 0.57, 0.35], "limiting_hop_bows_by_Å": 0.9}}, "ground_state": {"method": "r²SCAN", "program": "dft", "energy_above_hull_meV_per_atom": 0, "magnetic_order": "none"}, "notes_on_the_results": {"notes": ["As the potential relaxes it, without DFT, the interstitial can rest in several forms. Form A is at (0.00, 0.50, 0.22), with 2 B at 1.75 Å, 1 Ni at 1.93 Å and 2 Mo at 1.96 Å. Form B, which is 0.35 eV higher, is at (0.50, 0.40, 0.45), with 2 B at 1.56 to 1.79 Å, 2 Ni at 1.91 Å and 1 Mo at 2.02 Å.", "As the potential relaxes it, form B has equivalent places 0.7 Å apart, which the search counts as one. No saddle was sought for the step between them, so if the path needs that step, the barrier may be higher.", "In the potential, and before any correction for the cell's size, the limiting hop has a resting place on the way, 0.70 eV below the saddle.", "On the potential's interstitial and saddle, r²SCAN found forces of 0.15 eV/Å (rms). Relaxing them in r²SCAN moved atoms by up to 0.05 Å. That took 1 step for the interstitial and 1 step for the saddle.", "Of 19 candidate hops, the potential has a finished band for 13. The search dropped 5 of the 19 beforehand, for lying over about 5 eV halfway or for sliding to another resting place. With no correction for the cell's size, it has the limiting hop's top at 1.07 eV. The lowest hops that this calculation left to the potential are one from form A to form B, in which 2 atoms move together, by 1.82 and 0.94 Å, with its top at 0.78 eV; one from form B to form B, in which 2 atoms move together, by 2.74 and 0.94 Å, at 1.07 eV; one from form A to form A, in which 2 atoms move together, by 1.82 and 1.82 Å, at 1.13 eV. Those with no finished band include one from form A to form A, in which 2 atoms move, by 2.87 and 1.82 Å, whose roughly relaxed middle lies at 1.65 eV (though its saddle is probably over 1.80).", "By the potential alone, on structures that it relaxed and with its size corrections, joining hops into one network in the bc plane takes 0.64 eV more than its own easiest path.", "Joining hops into one network in all three directions takes 1.66 eV, by a calculation that rests partly on structures which only the potential relaxed. As the potential relaxes it, the path of the 1.66 eV hop bows 2.7 Å, so there may be other ways between its ends, which weren't followed.", "In the supercell the potential has 1.07 eV for the saddle that limits its own easiest path, and on the same structures, with no atom moved, a second potential, PET-OMat, has 1.07 eV."]}, "run_times": {"this_property": ["The learned potential PET-MAD, relaxations and nudged elastic bands for an interstitial's hops, then single points of the smaller cell in PET-OMat (81 atoms, at least 13 paths, minima and saddles relaxed again with 321 atoms): 3.7 h on 16 vCPUs (AMD EPYC).", "The learned potential PET-MAD, finite-difference Hessian to precondition DFT's steps, 2 runs (81 atoms): 75 to 79 s each on 4 vCPUs (AMD EPYC).", "r²SCAN single point, 4 runs (81 atoms, 75 k-points): 63 s to 1.8 min each on 16 vCPUs (AMD EPYC), summing to 5.9 min.", "Together these used 61 vCPU-hours."]}}